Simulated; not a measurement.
{"formula": "Sr2ZnHfS5", "space_group": "Cmc2_1", "property": "surface energy and band edges", "of": {"face": "(1 3 0)", "termination": "S, with S at 0.09 Å and S at 0.76 Å beneath it as cut"}, "method": {"name": "r²SCAN on a slab, with HSE06 for the band edges that are marked so", "program": "dft", "known_error": "In our tests on ten faces, ionisation energies were on average 0.4 eV off in HSE06 and 0.8 in r²SCAN, and up to 1.1 and 1.7 too low (MgO), and seven faces' affinities 0.3 and 0.4 eV off on average, and up to 0.9 and 1.2; the surface energy is untested."}, "notes": ["The band edges are the crystal's own, and leave out the face's states in the gap.", "The cut isn't flat, but goes round some atoms.", "The cut breaks 12.5 Sr–S (2.93 to 3.44 Å), 3.1 Hf–S (2.59 to 2.61 Å) and 1.6 Zn–S (2.32 Å) bonds per nm², for the two new faces together.", "The slab is bare and stoichiometric. A learned potential (PET-OMat) chose its cut and starting positions, from which r²SCAN relaxed it, with its middle held. A reconstruction may have been missed.", "The values leave out spin–orbit coupling.", "The remaining notes are on the crystal's structure and ground state.", "The gap in r²SCAN is typically 20 to 30% too narrow, by our tests."], "caution": "Some of these results are doubtful; see the notes after them.", "values": {"surface_energy_J_per_m2": 0.64, "ionisation_energy_eV": 5.81, "electron_affinity_eV": 4.43, "ionisation_energy_hse06_eV": 6.19, "electron_affinity_hse06_eV": 4.27, "gap_at_face_eV": 1.27, "filled_surface_states_above_valence_top_eV": 0.1, "tensile_surface_stress_averaged_over_directions_N_per_m": -0.3, "outer_atoms_move_out_from_slab_middle_A": {"S": -0.3}}, "structure": {"cell": {"a": 3.875, "b": 17.241, "c": 12.283}, "sites": [["Sr", "4a", 0, 0.1078, 0], ["Sr", "4a", 0, 0.1255, 0.3705], ["Zn", "4a", 0, 0.4447, 0.237], ["Hf", "4a", 0, 0.2109, 0.6643], ["S", "4a", 0, 0.0612, 0.6338], ["S", "4a", 0, 0.2845, 0.0247], ["S", "4a", 0, 0.3037, 0.3048], ["S", "4a", 0, 0.3539, 0.6794], ["S", "4a", 0, 0.4999, 0.4023]], "relaxed_in": "r²SCAN", "starting_structure": "a calculated one from the Alexandria database", "slab": {"atoms": 108, "thickness_A": 19.3, "surface_cell": {"a": 10.4, "b": 12.28, "gamma": 90.0}}}, "ground_state": {"method": "r²SCAN", "program": "dft", "energy_above_hull_meV_per_atom": 24, "magnetic_order": "none"}, "notes_on_the_results": {"notes": ["Relaxing moves S atoms by up to 1.5 Å, so the values are of a face that has rearranged, and may no longer end as it was cut.", "Another cut of this face, which the learned potential puts about as low or lower, wasn't calculated to the end or failed a check."]}, "run_times": {"this_property": ["The learned potential PET-OMat, first guess at the structure, which DFT may not use (18 atoms): 10 s on 4 vCPUs (AMD EPYC).", "The learned potential PET-OMat, screening and relaxations of candidate slabs, 4 runs (at most 128 atoms): from 66 s (1 face) to 6.3 min (14 faces) on 16 vCPUs, summing to 9.7 min.", "r²SCAN relaxation in a fixed cell, 11 runs (cell with vacuum): from 37 s (36 atoms, 10 k-points, 6 steps) to 2.7 min (162 atoms, 2 k-points, 7 steps) on 16 vCPUs, summing to 16 min.", "r²SCAN single point, 14 runs: from 11 s (18 atoms, 52 k-points) to 2.2 min (108 atoms, 4 k-points, cell with vacuum) on 16 vCPUs, summing to 15 min.", "r²SCAN single point, 5 runs: from 25 s (18 atoms, 32 k-points) to 76 s (36 atoms, 12 k-points, cell with vacuum) on 4 vCPUs (AMD EPYC), summing to 4.1 min.", "r²SCAN single point with band energies, 5 runs (cell with vacuum): from 61 s (54 atoms, 12 k-points, bands at 21 k-points) to 11 min (162 atoms, 4 k-points, bands at 12 k-points) on 16 vCPUs, summing to 28 min.", "r²SCAN single point with band energies, 2 runs (18 atoms, bands at 1 k-point): 18 s (20 k-points) and 32 s (81 k-points) on 4 vCPUs (AMD EPYC).", "HSE06 single point with band energies (18 atoms, 81 k-points, bands at 1 k-point): 38 s on 32 vCPUs (AMD EPYC).", "HSE06 single point, 4 runs (cell with vacuum): from 2.2 min (36 atoms, 10 k-points) to 2.4 min (108 atoms, 1 k-point) on 16 vCPUs (AMD EPYC), summing to 9.4 min.", "Together these used 22 vCPU-hours.", "These runs were for 6 cuts of its faces together."]}}